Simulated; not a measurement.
{"formula": "Hf2Pd2Al", "space_group": "P4/mbm", "property": "plasma frequency and Fermi velocity", "method": {"name": "r²SCAN", "program": "The DFT code and BoltzTraP2 26.3.1", "known_error": "In our tests on 28 metals, its plasma frequencies missed the measured ones by 13% in the median and were mostly too high, most of all in the magnets Fe and FeSn, at 1.7 and 2.6 times the measured."}, "notes": ["BoltzTraP2 interpolated the bands from 300 irreducible k-points. The sums over the Fermi surface are at 300 K, without spin–orbit coupling. The plasma frequency is Drude's, unscreened. All electrons are taken to have one mean free path λ, which isn't calculated. Correlations that make electrons heavier are left out."], "structure": {"cell": {"a": 7.331, "c": 3.377}, "sites": [["Hf", "4g", 0.1705, 0.6705, 0], ["Pd", "4h", 0.3689, 0.8689, 0.5], ["Al", "2b", 0, 0, 0.5]], "relaxed_in": "r²SCAN", "starting_structure": "a calculated one from the Alexandria database"}, "values": {"plasma_frequency_eV": 3.97, "rms_fermi_velocity_1e5_m_per_s": 4.57, "resistivity_times_mean_free_path_1e-16_ohm_m2": 15.4, "lowest_plasma_frequency_eV": 2.64, "highest_plasma_frequency_eV": 5.79, "resistivity_times_mean_free_path_along_best_axis_1e-16_ohm_m2": 7.89, "resistivity_times_mean_free_path_along_worst_axis_1e-16_ohm_m2": 29.6}, "ground_state": {"method": "r²SCAN", "program": "dft", "energy_above_hull_meV_per_atom": 64, "magnetic_order": "none"}, "notes_on_the_results": {"notes": ["The plasma frequency is 2.64 eV in the ab plane and 5.79 along c, with a root mean square of 3.97. On their own k-mesh, these sums have 0.52 states per eV and atom at the Fermi level.", "The resistivity times λ is 29.6 × 10⁻¹⁶ Ω m² in the ab plane and 7.89 along c, with a harmonic mean of 15.4."]}, "run_times": {"this_property": ["r²SCAN single point with band energies (10 atoms, 252 k-points, bands at 54 k-points): 37 s on 4 vCPUs (Intel Xeon).", "r²SCAN single point with band energies, 4 runs (10 atoms, 252 k-points): from 9 s (bands at 300 k-points) to 28 s (bands at 320 k-points) on 16 vCPUs, summing to 64 s.", "BoltzTraP2, band interpolation and Boltzmann transport, 3 runs (10 atoms): from 3 s (6 bands, 54 irreducible k-points) to 5 s (8 bands, 300 irreducible k-points) on 4 vCPUs (AMD EPYC), summing to 11 s.", "Together these used 20 vCPU-minutes."]}}